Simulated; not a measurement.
{"formula": "Y2MgAu4Zn3", "space_group": "P-4m2", "property": "optical response and colour of a metal", "method": {"name": "r²SCAN", "program": "dft", "known_error": "In our tests on 21 metals, its reflectance near 633 nm missed the measured one by 4 percentage points in the median, but by 19 to 28 in copper, TiN and AuAl₂, and in an earlier test by 38 in VN."}, "notes": ["The spectrum is that of independent particles, without local fields or spin–orbit coupling. The free electrons' damping isn't calculated, but taken as 0.1 eV. The transitions between bands are smeared by 0.1 eV, and their lifetimes, which would smooth peaks and dips, are left out.", "A reflectance is a flat surface's at normal incidence, and the colour is that of its mirror reflection in daylight. They and ε are means over polarisations. The film is free-standing and has that mean ε, and the sunlight is AM1.5G. The sphere is far smaller than the wavelength, and a value for a range is a mean over photon energy. The dip is the lowest clear local minimum from 390 to 750 nm, and its place is only rough.", "r²SCAN puts the filled d bands of Au too high, so any transitions from them begin too low, in a true metal by some tenths of an eV.", "The lowest plasmon is taken as the first energy at which ε₁ rises through zero with an ε₂ under 2, or under 5 if that zero is sharp. The strongest peak of energy loss can lie far higher. Over 8 eV ε₁ often grazes zero, so the plasmon can be many eV wide, and another zero could have counted. Its energy hasn't been tested against measurement."], "structure": {"cell": {"a": 4.127, "c": 11.576}, "sites": [["Y", "2g", 0, 0.5, 0.259], ["Mg", "1a", 0, 0, 0], ["Au", "1c", 0.5, 0.5, 0.5], ["Au", "1d", 0, 0, 0.5], ["Au", "2g", 0, 0.5, 0.8505], ["Zn", "1b", 0.5, 0.5, 0], ["Zn", "2g", 0, 0.5, 0.6344]], "relaxed_in": "r²SCAN", "starting_structure": "a calculated one from the Alexandria database"}, "values": {"unscreened_plasma_energy_of_free_electrons_eV": 5.53, "least_unscreened_plasma_energy_over_polarisations_eV": 4.44, "polarisation_of_plasmon_and_onset": "across c", "lowest_plasmon_eV": 10.2, "interband_onset_eV": null, "reflectance_percent": {"450 nm": 46, "550 nm": 65, "633 nm": 75, "650 nm": 76}, "permittivity_at_633_nm": {"ε1": -12, "ε2": 8.1}, "dip_in_reflectance": {"wavelength_nm": 400, "reflectance_percent": 40}, "interband_ε2": {"0.5 eV": 115, "0.75 eV": 57, "1 eV": 29, "1.25 eV": 19, "1.5 eV": 15, "2 eV": 7.6, "3 eV": 6.9, "5 eV": 7.0}, "plasmonic_quality_−ε1/ε2_at_633_nm": 1.4, "colour_CIELAB": {"L*": 84, "a*": 3, "b*": 18, "C*": 18}, "sunlight_absorbed_by_an_opaque_piece_percent": 27, "daylight_through_a_10_nm_film_percent": 45, "width_of_hyperbolic_range_eV": 0.0, "absorption_of_a_small_sphere_in_water_um2_per_um3": {"400 to 700 nm": 31, "700 to 1350 nm": 3.1}, "mean_interband_ε2_from_800_to_2500_nm": 40}, "ground_state": {"method": "r²SCAN", "program": "dft", "energy_above_hull_meV_per_atom": 77, "magnetic_order": "none"}, "notes_on_the_results": {"notes": ["The free electrons' plasma energy is 5.53 eV (6.0 across c and 4.4 along c). The plasmon is given for light polarised across c, where the crystal conducts best. With the transitions between bands, the lowest plasmon lies at 10.20 eV, where that polarisation's ε₁ rises through zero and ε₂, with the free electrons' part, is 1.5.", "Up to 8 eV, the mean ε₂ of the transitions between bands has a local peak of 7.5 at 3.4 eV. For light polarised across c, the ε₂ of the transitions between bands is already over 1 at 0.3 eV, the lowest energy that is looked at, so no onset is given. A clear window, in which it stays under 1 just above the plasmon, is looked for only where the plasmon lies under 5 eV.", "At 633 nm, depending on the polarisation, it reflects 72% across c and 79% along c, a contrast of 7 points.", "The absorption of a small sphere of it in water has no strong, clear peak between 0.5 and 5 eV, but rises to 68 μm² per μm³ by 5 eV. The sphere's plasmon needs ε₁ near −3.5 and a small ε₂.", "From 2.86 eV to 3.75 eV, ε₁ is negative for one polarisation and positive for another, and that is the widest of several such stretches. But to count as hyperbolic it has to be larger in size than ε₂ in both, and no such range is 0.05 eV wide. Within that stretch it comes nearest at 3.41 eV, where ε is −2.7 + 7.3i across c and 2.4 + 8.1i along c."]}, "run_times": {"this_property": ["r²SCAN single point with independent-particle optics (10 atoms, 324 k-points, 162-point k-mesh for the optics, 144 bands, k·p interpolation between the k-points): 2.3 min on 4 vCPUs (Intel Xeon)."]}}